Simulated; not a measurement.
{"formula": "LaZn3As3", "space_group": "Pnma", "property": "point defect", "of": {"defect": "Al on Zn's site", "site": ["Zn", "4c", 0.0511, 0.25, 0.7655]}, "method": {"name": "HSE06 supercell at one k-point, with the atoms held where r²SCAN left them after a search in PBEsol, and corrected for its size", "program": "VASP 6.6.1, with our DFT code for the band gap and the permittivities, and pydefect 0.10.1 for the correction"}, "notes": ["Charges from +1 to −1 were calculated, in a supercell of 84 atoms whose images lie 11.6 Å apart. There, at one mean-value k-point, away from Γ, VASP relaxed twelve defect structures with PBEsol, and then, with r²SCAN, the best at each charge that the defect held. A relaxation stops, often at its first step in the second functional, once it is predicted to gain under 4 meV more in the first or 8 meV in the second, and that gain is counted. One that runs out of steps may have up to 50 meV left. The size correction (after Kumagai and Oba) uses a static permittivity of 23 to 32 by axis, from our DFT code's perturbation theory with r²SCAN. That functional gives this crystal a direct gap of only 0.50 eV, so the permittivity is a rough one, from a coarse k-mesh that avoids the points of high symmetry. Of three sites it is on the one that is lowest at a charge of +1, by 0.11 and 0.25 eV in PBEsol. Its other charges were started only there, and on another site its levels may differ.", "Only the nearest neighbours are listed, so longer bonds may be left out.", "A shallow level's depth isn't the hybrid's own, since the model takes its mass and permittivity from the study in r²SCAN."], "caution": "Some of these results are doubtful; see the notes after them.", "structure": {"cell": {"a": 12.613, "b": 4.1, "c": 11.563}, "sites": [["La", "4c", 0.1622, 0.25, 0.0602], ["Zn", "4c", 0.0511, 0.25, 0.7655], ["Zn", "4c", 0.2211, 0.25, 0.3485], ["Zn", "4c", 0.4339, 0.25, 0.9643], ["As", "4c", 0.138, 0.25, 0.5664], ["As", "4c", 0.3543, 0.25, 0.7634], ["As", "4c", 0.4139, 0.25, 0.382]], "relaxed_in": "r²SCAN", "starting_structure": "a measured one from the Crystallography Open Database"}, "values": {"host_band_gap_eV": 0.44, "stable_charges": [1, 0], "further_charges_may_be_stable": true, "transition_levels": [{"charges": "+1/0", "above_valence_band_eV": 0.44, "below_conduction_band_eV": 0.0, "kind": "shallow donor"}]}, "ground_state": {"method": "r²SCAN", "program": "our DFT code", "energy_above_hull_meV_per_atom": 0, "magnetic_order": "none"}, "notes_on_the_results": {"notes": ["VASP then ran HSE06 on two of the defect's structures and on the perfect cell, with the atoms held. Those are the states that were stable in r²SCAN or might become so, and the hybrid hasn't tested any other charge. The valence-band top is the perfect cell's highest level, moved by r²SCAN's step from its k-point to the true top, and the gap of 0.4 eV is HSE06's by our DFT code.", "As the Fermi level rises through the gap, the defect's charge goes from +1 to 0. (+1/0) is shallow: no deeper state of its electron was found, and a hydrogen-like model with a calculated band mass of 0.35 free-electron masses binds it by under 0.01 eV. No negative state was found to be stable in the gap.", "Counting from the valence-band top, the study from r²SCAN's energies, in the same gap, has (+1/0) shallow, under 0.01 eV from the conduction-band bottom by a hydrogen-like model.", "At a charge of +1, it has 4 As at 2.47 Å and 1 Zn at 3.09 Å, where Zn had 4 As at 2.49 to 2.55 Å and 1 Zn at 3.04 Å.", "In HSE06 some of the charge is in a band at a charge of 0, so that state is left out.", "Much of the conduction-band bottom lies on La, whose 4f levels r²SCAN misplaces, so the defect's levels are less sure than usual. At a charge of −1 the extra electrons spread widely from each of the search's usual starting structures that settled in PBEsol, whose conduction band lies too low. So four distorted starting structures were relaxed again at a k-point where that band lies 0.39 eV higher. None gave a settled structure with those electrons localised in the gap. A DX centre isn't ruled out.", "These further numbers aren't settled. A state at a charge of 0 isn't counted, since some of the charge is in a band. If it is counted, then by HSE06's own states, at +1 and 0, (+1/0) lies 0.36 eV inside the conduction band. The energy of so spread an electron depends on the cell. At its one k-point, the perfect crystal's lowest empty level lies 0.56 eV above the conduction-band bottom, and the electron gains up to 0.07 eV by exchange with itself.", "Another form of this crystal is 3 meV per atom lower, so this one may be unstable to a distortion that this supercell can't hold.", "The remaining notes are on the crystal's structure and ground state.", "In r²SCAN, a gap as narrow as this crystal's is often half the real one, or less."], "on_the_method": {"known_error": "Twenty donors' levels were 0.13 eV from measured ones on average, but the eight deeper than 0.1 eV were 0.3 off and the worst 1.2."}}, "run_times": {"this_property": ["Our DFT code, r²SCAN single point (28 atoms, 20 k-points): 16 s on 4 vCPUs (Intel Xeon 6975P-C).", "Our DFT code, HSE06 single point with band energies (28 atoms, 24 k-points, bands at 1 k-point): 7.1 min on 32 vCPUs (Intel Xeon).", "Our DFT code, r²SCAN single point with band energies (28 atoms, 32 k-points, bands at 4 k-points): 42 s on 4 vCPUs (Intel Xeon).", "Our DFT code, r²SCAN DFPT permittivity and Born charges with their ground state (28 atoms, 12 k-points): 12 min on 16 vCPUs (Intel Xeon).", "Our DFT code, r²SCAN DFPT Γ-point phonons with their ground state (28 atoms, 12 k-points): 39 min on 16 vCPUs (Intel Xeon).", "pydefect, finite-size charge corrections, 12 runs: 2 to 3 s each on 4 vCPUs, summing to 29 s.", "Its runs, timed or not, include those on the perfect crystal, and the semilocal search for the defect's structures."]}}